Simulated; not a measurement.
{"formula": "ScPd6Sb2", "space_group": "C2/m", "property": "plasma frequency and Fermi velocity", "method": {"name": "r²SCAN", "program": "The DFT code and BoltzTraP2 26.3.1", "known_error": "In our tests on 28 metals, its plasma frequencies missed the measured ones by 13% in the median and were mostly too high, most of all in the magnets Fe and FeSn, at 1.7 and 2.6 times the measured."}, "notes": ["BoltzTraP2 interpolated the bands from 2921 irreducible k-points. The sums over the Fermi surface are at 300 K, without spin–orbit coupling. The plasma frequency is Drude's, unscreened. All electrons are taken to have one mean free path λ, which isn't calculated. Correlations that make electrons heavier are left out."], "structure": {"cell": {"a": 9.015, "b": 4.264, "c": 8.274, "beta": 108.09}, "sites": [["Sc", "2a", 0, 0, 0], ["Pd", "4i", 0.0092, 0, 0.3232], ["Pd", "4i", 0.3394, 0, 0.4376], ["Pd", "4i", 0.3477, 0, 0.0945], ["Sb", "4i", 0.3036, 0, 0.7489]], "relaxed_in": "r²SCAN", "starting_structure": "a calculated one from the Alexandria database"}, "values": {"plasma_frequency_eV": 4.02, "rms_fermi_velocity_1e5_m_per_s": 5.08, "resistivity_times_mean_free_path_1e-16_ohm_m2": 16.1, "lowest_plasma_frequency_eV": 3.73, "highest_plasma_frequency_eV": 4.52, "resistivity_times_mean_free_path_along_best_axis_1e-16_ohm_m2": 12.6, "resistivity_times_mean_free_path_along_worst_axis_1e-16_ohm_m2": 18.9}, "ground_state": {"method": "r²SCAN", "program": "dft", "energy_above_hull_meV_per_atom": 74, "magnetic_order": "none"}, "notes_on_the_results": {"notes": ["The plasma frequency is 4.52 eV at 10° from [10−1], 3.78 at 15° from [101] and 3.73 along b, with a root mean square of 4.02. On their own k-mesh, these sums have 0.40 states per eV and atom at the Fermi level.", "The resistivity times λ is 12.6 × 10⁻¹⁶ Ω m² at 9° from [10−1], 18.6 along b and 18.9 at 14° from [101], with a harmonic mean of 16.1."]}, "run_times": {"this_property": ["r²SCAN single point with band energies, 9 runs (9 atoms, 300 k-points): from 12 s (bands at 163 k-points) to 30 s (bands at 974 k-points) on 16 vCPUs (AMD EPYC), summing to 3.2 min.", "BoltzTraP2, band interpolation and Boltzmann transport, 4 runs (9 atoms, 4 bands): from 3 s (163 irreducible k-points) to 40 s (2,921 irreducible k-points) on 4 vCPUs (Intel Xeon), summing to 53 s.", "Together these used 54 vCPU-minutes."]}}